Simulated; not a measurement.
{"series": "Single impacts of O at 25 eV on a rearranged form of amorphous Si₃N₄ with NH₂ and NH, along the normal", "what_changes": "the aim", "about": "These values are gathered from the members' own records, and the series may have further members that aren't given here. A pair of members is compared in the methods that have both. The methods disagree on it if two put it in opposite orders, each by more than any stated margin, and it's otherwise too close to tell if one is within that margin. Signs are counted likewise. A percentage is null where the mean size is within the margin. Agreement between methods doesn't show that they're right.", "quantities": [{"quantity": "the share of its energy that the projectile takes away, in %", "methods_and_checks": ["Each value is from one trajectory of a neutral atom into a slab at rest, by Born–Oppenheimer dynamics in VASP in the functional that is named. It hasn't been checked against measurements. The periodic cells are small, which can change what leaves and the damage. Such cells were tested against much larger ones with Ar, on a learned potential. Where either cell lost an atom off its top, both lost as many in about 70%. The counts of broken bonds differed by 28% of their mean. Bonds are judged by distance."], "members": [{"member": "a point 0.1 Å from the highest Si atom", "note": "In r²SCAN: The O stays, and once relaxed lies 1.4 Å beneath the host's top, bonded to 1 N (1.30 Å). Knocked off the top: H. Once relaxed, atoms of the slab that have moved by over 1 Å: 2 N and 8 H (the deepest began 3.8 Å beneath the host's top), of which 3 took a like atom's place (3 with no change of bonds, as when a group turns). The furthest move is 2.58 Å. Bonds between its remaining atoms that are broken: 1 Si–N. New ones: none. Its own record lists a doubt.", "r²SCAN": 0.0}, {"member": "point 1 of an evenly scattered sequence", "note": "In r²SCAN: The O stays, and once relaxed lies 4.0 Å beneath the host's top, bonded to 1 Si and 1 N (1.45 to 1.83 Å). Nothing leaves within 273 fs. Once relaxed, atoms of the slab that have moved by over 1 Å: none. The furthest move is 0.57 Å. Bonds between its remaining atoms that are broken: 1 Si–N. New ones: none.", "r²SCAN": 0.0}]}, {"quantity": "the projectile's greatest depth beneath the host's highest atom, in Å", "methods_and_checks": ["Each value is from one trajectory of a neutral atom into a slab at rest, by Born–Oppenheimer dynamics in VASP in the functional that is named. It hasn't been checked against measurements."], "members": [{"member": "a point 0.1 Å from the highest Si atom", "note": "Its own record lists a doubt.", "r²SCAN": 2.03}, {"member": "point 1 of an evenly scattered sequence", "r²SCAN": 4.83}]}, {"quantity": "the greatest kinetic energy of any of the slab's atoms, in eV", "methods_and_checks": ["Each value is from one trajectory of a neutral atom into a slab at rest, by Born–Oppenheimer dynamics in VASP in the functional that is named. It hasn't been checked against measurements."], "members": [{"member": "a point 0.1 Å from the highest Si atom", "note": "Its own record lists a doubt.", "r²SCAN": 8.41}, {"member": "point 1 of an evenly scattered sequence", "r²SCAN": 12.55}]}, {"quantity": "the potential energy at the step with the greatest force on the projectile, in eV", "methods_and_checks": ["Single points in VASP on structures from one r²SCAN trajectory for each member, counted from the slab at rest and the projectile far away. All the methods share those structures, and what an impact leaves is partly chance, so their agreement doesn't make a jump between members a trend. No such energy has been checked against a measurement."], "members": [{"member": "a point 0.1 Å from the highest Si atom", "note": "Its own record lists a doubt.", "r²SCAN": 4.8, "r²SCAN+rVV10": 4.74, "PBEsol": 3.79, "RPBE": 4.79}, {"member": "point 1 of an evenly scattered sequence", "r²SCAN": 11.46, "r²SCAN+rVV10": 11.35, "PBEsol": 10.74, "RPBE": 12.3}], "agreement": {"margin": 0.2, "all methods": {"on_each_member's_sign": {"agree": 2, "disagree": 0}, "on_each_pair's_order": {"agree": 1, "disagree": 0}}, "r²SCAN+rVV10 against r²SCAN": {"on_each_member's_sign": {"agree": 2, "disagree": 0}, "on_each_pair's_order": {"agree": 1, "disagree": 0}, "mean_difference": -0.085, "mean_absolute_difference_as_percent_of_the_mean_size": 1.0, "mean_absolute_difference_in_changes_between_members_as_percent_of_their_mean_size": 0.8}, "PBEsol against r²SCAN": {"on_each_member's_sign": {"agree": 2, "disagree": 0}, "on_each_pair's_order": {"agree": 1, "disagree": 0}, "mean_difference": -0.865, "mean_absolute_difference_as_percent_of_the_mean_size": 10.6, "mean_absolute_difference_in_changes_between_members_as_percent_of_their_mean_size": 4.4}, "RPBE against r²SCAN": {"on_each_member's_sign": {"agree": 2, "disagree": 0}, "on_each_pair's_order": {"agree": 1, "disagree": 0}, "mean_difference": 0.415, "mean_absolute_difference_as_percent_of_the_mean_size": 5.2, "mean_absolute_difference_in_changes_between_members_as_percent_of_their_mean_size": 12.8}}}, {"quantity": "the lasting energy of the relaxed slab and of all that left it, in eV", "methods_and_checks": ["Single points in VASP on structures from one r²SCAN trajectory for each member, counted from the slab at rest and the projectile far away. All the methods share those structures, and what an impact leaves is partly chance, so their agreement doesn't make a jump between members a trend. No such energy has been checked against a measurement. The periodic cells are small, which can change what leaves and the damage. Such cells were tested against much larger ones with Ar, on a learned potential. Where either cell lost an atom off its top, both lost as many in about 70%. The counts of broken bonds differed by 28% of their mean. Bonds are judged by distance."], "members": [{"member": "a point 0.1 Å from the highest Si atom", "note": "Its own record lists a doubt.", "r²SCAN": 2.1, "r²SCAN+rVV10": 2.06, "PBEsol": 1.5, "RPBE": 1.67}, {"member": "point 1 of an evenly scattered sequence", "r²SCAN": -1.55, "r²SCAN+rVV10": -1.69, "PBEsol": -2.46, "RPBE": -1.38}], "agreement": {"margin": 0.3, "all methods": {"on_each_member's_sign": {"agree": 2, "disagree": 0}, "on_each_pair's_order": {"agree": 1, "disagree": 0}}, "r²SCAN+rVV10 against r²SCAN": {"on_each_member's_sign": {"agree": 2, "disagree": 0}, "on_each_pair's_order": {"agree": 1, "disagree": 0}, "mean_difference": -0.09, "mean_absolute_difference_as_percent_of_the_mean_size": 4.9, "mean_absolute_difference_in_changes_between_members_as_percent_of_their_mean_size": 2.7}, "PBEsol against r²SCAN": {"on_each_member's_sign": {"agree": 2, "disagree": 0}, "on_each_pair's_order": {"agree": 1, "disagree": 0}, "mean_difference": -0.755, "mean_absolute_difference_as_percent_of_the_mean_size": 41.4, "mean_absolute_difference_in_changes_between_members_as_percent_of_their_mean_size": 8.5}, "RPBE against r²SCAN": {"on_each_member's_sign": {"agree": 2, "disagree": 0}, "on_each_pair's_order": {"agree": 1, "disagree": 0}, "mean_difference": -0.13, "mean_absolute_difference_as_percent_of_the_mean_size": 16.4, "mean_absolute_difference_in_changes_between_members_as_percent_of_their_mean_size": 16.4}}}]}